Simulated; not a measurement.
{"formula": "IrAs2", "space_group": "P2_1/c", "property": "relaxed structure and ground state", "method": {"name": "MS2", "program": "VASP 6.6.1", "in_general": "The crystal is relaxed with density functional theory in VASP, a plane-wave PAW code, using MS2, a meta-GGA functional, with spin. DFT starts from a learned potential's guess (PET-MAD or PET-OMat) where that lies near the starting structure, and from the starting structure too where the guess goes far. A few collinear magnetic orders are tried wherever a moment survives, and the relaxation keeps the starting symmetry unless such an order lowers it. All this is at 0 K, for perfectly ordered crystals, without zero-point energy, spin–orbit coupling, a Hubbard U or long-range dispersion forces. VASP gives the energies, forces and stresses, and our own optimiser moves the atoms and the cell, with the stress corrected for the finite cutoff. In our tests, runs on one structure settled in states up to 0.17 eV per atom apart, and volumes were up to 8% too small."}, "structure": {"cell": {"a": 6.029, "b": 6.053, "c": 6.143, "beta": 113.11}, "sites": [["Ir", "4e", 0.2273, 0.0001, 0.2065], ["As", "4e", 0.1622, 0.1294, 0.8137], ["As", "4e", 0.3445, 0.626, 0.1245]], "relaxed_in": "MS2", "starting_structure": "a measured one from the Crystallography Open Database", "before_relaxation": {"space_group": "P2_1/c", "cell": {"a": 6.055, "b": 6.072, "c": 6.159, "beta": 113.2}, "sites": [["Ir", "4e", 0.218, 0, 0.207], ["As", "4e", 0.162, 0.134, 0.818], ["As", "4e", 0.349, 0.625, 0.13]]}}, "values": {"volume_Å3_per_atom": 17.18, "density_g_per_cm3": 11.02, "formation_energy_eV_per_atom": -0.517, "band_gap_eV": 0.96, "least_direct_gap_eV": 1.21, "magnetic_order": "none"}, "measured": ["Measured at an unlisted temperature: a = 6.055 Å, b = 6.072 Å, c = 6.159 Å and β = 113.20° (Acta Chemica Scandinavica, 1971; COD 9009907). The relaxed volume is 0.9% smaller. In the measured cell, the relaxed fractional coordinates put every atom within 0.06 Å of its measured place."], "notes_on_the_results": {"notes": ["Relaxed IrAs₂: space group P2_1/c, 12 atoms in the primitive cell, 17.18 Å³ per atom, 11.02 g/cm³", "Neighbours: Ir has 6 As at 2.41 to 2.50 Å and 1 Ir at 2.91 Å [IrAs₆ octahedron, angles 80 to 106°]. As1 has 3 Ir (1 at 2.41, 1 at 2.42 and 1 at 2.43 Å) and 1 As at 2.44 Å. As2 has 1 As at 2.44 Å and 3 Ir (1 at 2.48, 1 at 2.49 and 1 at 2.50 Å).", "Formation energy: −0.517 eV per atom, from fcc Ir (space group Fm-3m) and grey As (space group R-3m).", "Magnetism: no moments survive from a start with parallel spins.", "Band gap (MS2): 0.96 eV, indirect, from the zone-boundary point k = (0.5, 0, 0) to Γ. The least direct gap is 1.21 eV, at a point near k = (0.42, 0.48, −0.55). Here k is in the reciprocal axes of the conventional cell."]}, "run_times": {"this_calculation": ["VASP, MS2 single point (12 atoms, 3×3×3 k-mesh, spin-polarised, light settings): 5.5 min on 4 vCPUs (AMD EPYC).", "VASP, MS2 single point (12 atoms, 96 k-points): 2.1 min on 16 vCPUs (Intel Xeon).", "The learned potential PET-OMat, finite-difference Hessian to precondition DFT's relaxation (12 atoms): 11 s on 4 vCPUs (AMD EPYC).", "VASP, MS2 relaxation (12 atoms, 3×3×3 k-mesh, 4 steps): 3.9 min on 16 vCPUs (Intel Xeon).", "VASP, MS2 single point with band energies (12 atoms, 48 k-points, bands at 272 k-points): 16 min on 16 vCPUs (AMD EPYC).", "Together these used 6.3 vCPU-hours."]}}